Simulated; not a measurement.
{"formula": "Fe4Ni15Sn", "space_group": "P4/mmm", "property": "Mössbauer parameters", "of": {"nucleus": "119Sn"}, "method": {"name": "r²SCAN", "program": "dft", "known_error": "In our tests its isomer shifts missed 27 measured ones by 0.12 mm/s on average, and its splittings were typically a quarter off, and too large for tin(II)."}, "notes": ["The parameters are for atoms at rest. Velocities are for the γ ray of 23.87 keV. The splitting has the sign of eQVzz, for the excited level's tabulated quadrupole moment Q of −132 mb (Stone, IAEA, INDC(NDS)-0833, 2021).", "The hyperfine field rests on the calculated magnetic order, leaves out its orbital and dipolar parts, and isn't given as a value. At Sb in Pd₂MnSb it was 15% too large (Phys. Rev. C 13, OSTI 7362589).", "The isomer shift is against CaSnO₃ or SnO₂, from the density at the nucleus by a straight line that is fitted to the measured shifts of 27 sites. How well it ranks similar crystals hasn't been tested.", "Spin–orbit coupling is left out, which can move the gradients at and beside Sn. In our tests it moved some heavy elements' by next to nothing, and Bi's in Bi₂Se₃ by over half.", "The gradients are those of the magnetic state, whose order, uneven filling of the orbitals or slight distortion can give a site a gradient or an asymmetry that the structure's symmetry forbids.", "The remaining notes are on the crystal's structure and ground state.", "r²SCAN puts the magnetic metals Cr, Fe and Co too low in energy beside many of their compounds, so one that has been made can seem unstable, most of all where that element is among its competing phases.", "r²SCAN can give a metal moments that are too large, or that the real one lacks, and can choose the wrong order."], "caution": "The crystal's structure or ground state is in some doubt; see the notes after the results.", "values": {"sites": {"Sn": {"isomer_shift_mm_per_s": 1.39, "quadrupole_splitting_mm_per_s": -0.24, "Vzz_1e21_V_per_m2": 2.89, "asymmetry": 0, "Vzz_axis": "along c", "contact_hyperfine_field_T": null}}}, "structure": {"cell": {"a": 3.559, "c": 17.701}, "sites": [["Fe", "2g", 0, 0, 0.2063], ["Fe", "2g", 0, 0, 0.402], ["Ni", "1c", 0.5, 0.5, 0], ["Ni", "2e", 0, 0.5, 0.5], ["Ni", "2h", 0.5, 0.5, 0.2063], ["Ni", "2h", 0.5, 0.5, 0.4022], ["Ni", "4i", 0, 0.5, 0.1101], ["Ni", "4i", 0, 0.5, 0.3044], ["Sn", "1a", 0, 0, 0]], "relaxed_in": "r²SCAN", "starting_structure": "a calculated one from the Alexandria database"}, "ground_state": {"method": "r²SCAN", "program": "dft", "energy_above_hull_meV_per_atom": 13, "magnetic_order": "ferromagnetic", "kind_of_order_is_decided_in_this_method": false}, "notes_on_the_results": {"notes": ["At Sn the calculation gives a contact hyperfine field of +10.8 T, counted as positive along the crystal's net spin moment.", "By Löwdin's projections, Sn's valence shell holds 1.46 s and 3.15 p electrons, of which the p orbital along the axis of Vzz holds 1.08 electrons, and the two across it 1.04 each on average. These counts move charge from anions to cations, so they compare only between sites with like neighbours, and to about 0.03 electron. In our tests an imbalance of under 0.2 electron followed the gradient poorly. In a few test crystals an s electron was worth about +3.6 mm/s of shift, and a p electron −0.4.", "The remaining notes are on the crystal's structure and ground state.", "The magnetic order is undecided, since the lowest states are too close to rank with confidence."]}, "run_times": {"this_property": ["r²SCAN single point with electric field gradients, 2 runs (20 atoms, spin-polarised): 3.1 min (392 k-points) and 4.1 min (900 k-points) on 16 vCPUs (Intel Xeon).", "r²SCAN single point (20 atoms, 968 k-points, spin-polarised): 5.0 min on 16 vCPUs (Intel Xeon).", "Together these used 3.2 vCPU-hours."]}}